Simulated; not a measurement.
{"formula": "SrLaFe2O6", "space_group": "P2_1/m", "property": "Bader charges", "method": {"name": "r²SCAN+U (U = 2.5 eV on Fe), with Bader's analysis of the density", "program": "our DFT code", "known_error": "In our tests on over 100 crystals, our DFT code's and VASP's mean charges of an element differed by 0.01 e in the median, and by about 0.3 e at most, in perchlorates, where our DFT code's match a calculation with all the electrons."}, "notes": ["A Bader charge is not an oxidation state: in a salt it's usually smaller, and in an alloy it also counts how the atoms share the space.", "Our own script averages the atoms' charges, and gives any maximum of the density on a bond between two like atoms of a non-metal or metalloid to those atoms.", "Electrons between the atoms, as in an electride, count as an atom's unless the density has a maximum there.", "The remaining notes are on the crystal's structure and ground state.", "r²SCAN+U can choose the wrong magnetic order, or give one to a crystal that really has none."], "caution": "The crystal's structure or ground state is in some doubt; see the notes after the results.", "values": {"mean_charges_e": {"Sr": 1.63, "La": 2.17, "Fe": 1.94, "O": -1.28}, "mean_basin_volumes_Å3": {"Sr": 15.5, "La": 17.2, "Fe": 6.9, "O": 11.9}}, "structure": {"cell": {"a": 5.499, "b": 7.753, "c": 5.534, "beta": 89.66}, "sites": [["Sr", "2e", 0.0048, 0.25, 0.5052], ["La", "2e", 0.507, 0.25, 0.0023], ["Fe", "2a", 0, 0, 0], ["Fe", "2d", 0.5, 0, 0.5], ["O", "2e", 0.5142, 0.25, 0.4484], ["O", "2e", 0.9798, 0.25, 0.0447], ["O", "4f", 0.2496, 0.517, 0.2502], ["O", "4f", 0.2636, 0.0324, 0.7636]], "relaxed_in": "r²SCAN+U (U = 2.5 eV on Fe)", "starting_structure": "a guess, made by putting other elements into another crystal's structure, and relaxing or resizing it with learned potentials"}, "ground_state": {"method": "r²SCAN+U", "program": "our DFT code", "energy_above_hull_meV_per_atom": 7, "magnetic_order": "antiferromagnetic", "kind_of_order_is_decided_in_this_method": false}, "notes_on_the_results": {"notes": ["The remaining notes are on the crystal's structure and ground state.", "The magnetic order is undecided, since the lowest states are too close to rank with confidence.", "In its magnetic order, a distortion shifts atoms by up to 0.01 Å, which is averaged out in the structure that is given.", "The crystal comes out as a metal with its U, which suits insulators: a U favours moments, and an order of charges or orbitals that would open a gap can be missed."]}, "run_times": {"this_property": ["Our DFT code, r²SCAN+U single point with Bader charges (40 atoms, 240 k-points, spin-polarised): 17 min on 16 vCPUs (AMD EPYC)."]}}